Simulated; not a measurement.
{"film": "amorphous InGaZnO₄ of low density (4.75 g/cm³)", "defect": "one added H", "method": "Plane-wave PAW DFT in VASP 6.6.1, with the potentials In_d, Ga_d_GW, Zn, O and H, at 450 eV, in a periodic amorphous cell of about 72 metal atoms, made self-consistent at the one k-point (¼, ¼, ¼). Each run begins with a rough one in PBEsol, which in a charged cell gives a BRMIX warning, as it starts from neutral atoms. Every run is a single point at a structure that r²SCAN relaxed in our DFT code, in a cell that a learned potential had quenched. A defect's structure is a minimum from a search about one site. It needn't be the lowest there, nor its charge the stable one. The cell has one defect for about 100 O, and a uniform background cancels any charge. Its O are matched to the perfect film's by the least movement, which also names any vacant site, and a distance from the defect is from the nearest of that site and its H. r²SCAN and LAK are meta-GGAs, and HSE06 is a screened hybrid. A quadrupole coupling, as NMR sees it, is C_Q = eQV_zz/h, where V_zz is the largest principal value in size of the electric field gradient at the nucleus, with the atoms at rest and no spin. η is that tensor's asymmetry, from 0 to 1, and near 1 the sign of C_Q means little. Q is 2.85783 for ²H, −25.58 for ¹⁷O, 772 for ¹¹⁵In, 107 for ⁷¹Ga and 122 for ⁶⁷Zn, in mb (Pyykkö, Mol. Phys. 116, 1328, 2018), the last good to 8%. The cores are frozen, so their polarisation is left out. The atoms described are any H, any hydroxyl's O, the nearest metal to any H on metal and, where electrons are trapped, the nearby metal or pair of metals whose spheres gain most s electrons in r²SCAN. Beside an H, those must also match the metals that hold the electrons in our DFT code. If that leaves no O or no metal, the most changed one is added, which is that within 4 Å whose 1s level the defect moves most, up or down. In, Ga and Zn count as bonded to O within 2.65, 2.35 and 2.5 Å, and to H within 2.45, 2.2 and 2.25, and H to O within 1.3.", "film's_making": "The film is modelled by 8 cubic, periodic and stoichiometric cells of 168 atoms, with no surface and no hydrogen of their own. A learned potential cooled each from a melt, at 10 K/ps from 1,900 to 700 K, in a swollen box that it then released, which left it less dense, with wider voids. r²SCAN relaxed the cells to zero pressure, though a cube keeps a shear stress of about 1 GPa, and aged them: it put a vacancy (neutral, and +2) or a proton at each O, or a hydride beside each metal atom, relaxed, undid that and relaxed again, and kept any form that was over 0.04 eV lower with no O–O or metal–metal bond. A wider search can still find lower ones. A sputtered or ALD film isn't made so, and its structure may differ.", "known_errors": "Against PySCF's r²SCAN with all electrons in 11 small molecules, the gradients at In, Ga and Zn were on average 10 to 12% too small with the usual potentials, and 2 to 4% with semicore ones, which free the next s and p shells. With either they were about 4% too small at O, and 3% too large at H. In four cells of amorphous InGaZnO₄, semicore potentials raised In's by 10%, Ga's by 9% and Zn's by 4%. No value here is corrected for that. In five defects' cells with the usual potentials, a cutoff of 600 eV or four k-points moved an element's in r²SCAN by under 1% on average. No larger cell was tried, and no second code has repeated a film.", "lab_check": "Against seven measured couplings of Zn, Ga and O in crystalline oxides and hydroxides, r²SCAN's median miss was 20%, which misses our bar of 15%, LAK's 20% and HSE06's 18%. r²SCAN's were 20 to 26% too small at three Ga, 43% at the one Zn, and up to 17% too large at three O. With semicore potentials, which we tried afterwards, its median miss was 18%. We found none at In or H, or in a film.", "series": "Quadrupole couplings: added H atoms in amorphous InGaZnO₄ of low density (4.75 g/cm³)", "cell": {"name": "cell 2, site 110", "atoms_with_no_defect": "In24 Ga24 Zn24 O96", "side_Å": 13.91, "film's_density_g/cm³": 4.75}, "charge": "−1", "hydrogen_is": "a hydroxyl", "atoms_within_4_Å_of_the_defect_or_described_below,_by_their_numbers_in_this_cell,_xyz_in_Å": "H 168: 0.00 0.00 0.00; O 157: 0.04 0.89 0.40; O 110: 0.10 -1.73 -0.27; Zn 53: -1.82 1.28 0.48; Ga 40: 0.28 -1.69 1.57; O 86: -2.43 -0.35 -0.63; In 6: 1.40 1.89 -1.11; O 131: 2.02 -0.98 1.53; In 14: -1.27 -1.51 -1.92; In 15: 2.22 -1.51 -0.65; O 149: 2.08 0.07 -1.98; O 102: -1.04 -1.11 2.68; O 123: 2.63 1.76 0.71; O 89: -0.77 0.21 -3.16; Ga 41: 2.67 0.62 2.12; O 134: -2.09 2.96 -0.52; O 125: -3.05 1.01 2.00; O 162: 0.38 -2.31 -3.00; Ga 39: -2.84 -0.72 2.53; Zn 66: -0.64 3.35 -1.85", "about_this_form": ["In r²SCAN this form's highest filled level lies over the conduction edge or within 0.3 eV of it, so in a larger cell the band may take its electrons.", "Its H is bonded as at charge +1, and metals nearby trap the two further electrons. Except in Ga-rich films with no In, such forms nearly always lie over their site's form at +1 in HSE06, even with the Fermi level at the conduction edge.", "The film doesn't go back once this defect is undone, so its changes include a lasting rearrangement."], "nuclei": [{"nucleus": "²H of atom 168", "is": "a hydroxyl's H", "neighbours_(and_how_many_O_each_metal_has)": "nearest O at 0.977 and 1.75 Å; its O has Zn at 1.91 Å (4 O), In at 2.26 Å (4 O)", "C_Q_MHz": {"r²SCAN": 0.248, "LAK": 0.246, "HSE06": 0.249}, "η": {"r²SCAN": 0.03, "LAK": 0.03, "HSE06": 0.03}}, {"nucleus": "¹⁷O of atom 157", "is": "a hydroxyl's O", "neighbours_(and_how_many_O_each_metal_has)": "Zn at 1.91 Å (4 O), In at 2.26 Å (4 O); H at 0.977 Å", "from_the_defect_Å": 0.98, "in_the_perfect_film": "Zn at 1.90 Å (4 O), Zn at 1.92 Å (4 O), In at 2.01 Å (4 O)", "moved_from_there_Å": 2.67, "in_the_perfect_film_in_r²SCAN": {"C_Q_MHz": 4.02, "η": 0.61}, "C_Q_MHz": {"r²SCAN": -5.27, "LAK": -5.63, "HSE06": -5.35}, "η": {"r²SCAN": 0.84, "LAK": 0.72, "HSE06": 0.85}}, {"nucleus": "¹¹⁵In of atom 6", "is": "a metal with a share of the trapped electrons", "neighbours": "O at 2.13, 2.20, 2.25 and 2.26 Å; nearest metal Zn at 2.61 Å", "from_the_defect_Å": 2.6, "in_the_perfect_film": "O at 2.01, 2.03, 2.04 and 2.07 Å; nearest metal In at 3.22 Å", "moved_from_there_Å": 0.75, "s_electrons_gained_in_r²SCAN": 0.09, "in_the_perfect_film_in_r²SCAN": {"C_Q_MHz": 258, "η": 0.7}, "C_Q_MHz": {"r²SCAN": -242, "LAK": -249, "HSE06": -264}, "η": {"r²SCAN": 0.6, "LAK": 0.56, "HSE06": 0.57}}, {"nucleus": "⁶⁷Zn of atom 66", "is": "a metal with a share of the trapped electrons", "neighbours": "O at 2.00, 2.00 and 2.40 Å; nearest metal In at 2.61 Å", "from_the_defect_Å": 3.88, "in_the_perfect_film": "O at 1.90, 1.98, 1.99 and 2.02 Å; nearest metal Zn at 2.76 Å", "moved_from_there_Å": 0.57, "s_electrons_gained_in_r²SCAN": 0.09, "in_the_perfect_film_in_r²SCAN": {"C_Q_MHz": 22.0, "η": 0.37}, "C_Q_MHz": {"r²SCAN": 29.2, "LAK": 29.9, "HSE06": 30.2}, "η": {"r²SCAN": 0.46, "LAK": 0.47, "HSE06": 0.5}}], "other_atoms_within_4_Å": {"columns": "the atom (and its neighbours), its distance from the defect in Å, C_Q in MHz in the perfect film in r²SCAN, the same here in r²SCAN, LAK and HSE06, and η here in r²SCAN", "rows": ["O 110 (In2Ga) 1.75 4.93 4.24 3.98 4.47 0.58", "Zn 53 (4 O) 2.27 43.9 19.8 20.1 20.3 0.67", "Ga 40 (4 O) 2.32 13.3 12.6 12.6 13.2 0.62", "O 86 (InGaZn) 2.54 5.26 5.00 4.60 5.24 0.41", "O 131 (InGa2) 2.71 5.42 5.43 5.10 5.59 0.48", "In 14 (6 O) 2.76 212 249 247 260 0.66", "In 15 (5 O) 2.76 178 223 221 234 0.57", "O 149 (In3) 2.87 5.89 5.82 5.43 6.01 0.34", "O 102 (Ga2Zn) 3.08 5.87 6.17 5.73 6.32 0.51", "O 123 (In2Ga) 3.24 4.74 4.81 4.36 5.00 0.63", "O 89 (In2Ga, was In2GaZn) 3.26 4.18 -4.58 -4.36 -4.75 0.90", "Ga 41 (4 O) 3.46 -17.7 25.7 25.8 26.7 0.31", "O 134 (Zn4) 3.66 3.13 -2.51 -2.40 -2.53 0.64", "O 125 (InGaZn, was InGa2) 3.78 6.33 5.14 4.70 5.35 0.48", "O 162 (In2Ga) 3.80 4.55 4.64 4.23 4.88 0.61", "Ga 39 (4 O) 3.87 23.7 22.4 22.3 23.1 0.68"]}, "run_times": ["r²SCAN ground state, with core levels and field gradients, in VASP, 2 runs (168 to 169 atoms): 495 to 542 s each on 16 vCPUs (Intel Xeon).", "LAK ground state, with core levels and field gradients, in VASP (169 atoms): 804 s on 16 vCPUs (Intel Xeon).", "HSE06 ground state, with core levels and field gradients, in VASP (169 atoms): 3,544 s on 16 vCPUs (AMD EPYC)."]}